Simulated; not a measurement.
{"material": "amorphous Al₆₈Mg₃₂ oxide", "family": "silicate glasses and oxynitrides", "design": {"base": "Al", "second": "Mg", "second_percent": 32, "third": null, "third_percent": 0, "fourth": null, "fourth_percent": 0, "nitrogen": 0}, "nominal_atomic_percent": {"Al": 29.06, "Mg": 13.68, "O": 57.26}, "method": "The learned potential PET-MAD-S 1.6 cooled 6 melts of about 102 atoms (starting temperature 3000 to 3300 K) at 65 to 72 K/ps, with its pressure corrected to DFT's, to 45% of their starting temperature, and then to 300 K in a few ps. r²SCAN+rVV10 then relaxed each glass's atoms and volume at 0 K. Springs kept the hot anions from pairing. So fast a quench leaves more disorder than a real glass has, and the composition may really crystallise or unmix. VASP then calculated the cells in r²SCAN+rVV10 at one k-point, without spin. A learned potential proposes how the ions follow a strain or a field, and directions in which it slides are pinned. That can leave one cell's modulus a fifth too high. The moduli are Voigt's averages, an upper bound. Neighbours are counted within 1.32 times the cation's usual distance to its three nearest anions, and their means are over the cations. The mean bond length averages each kind of bond's median. The formation energy is from the elements' crystals and molecules, with no correction. The electrons' responses are plain r²SCAN's. The spectrum is of independent electrons on a finer mesh, with the empty bands raised by HSE06's shift. Tauc's line is fitted where α is 30,000 to 200,000 per cm, and no gap is given where it ends well below the cells' lowest transitions. The index is at 633 nm, from ε∞ in a finite field, with that spectrum's dispersion.", "check_against_measurements": {"summary": "Against measurements on dense films and bulk glasses of oxides and oxynitrides, this method's mean error, and its root-mean-square error in a change, were: density 1% low and 5% (45 cases); Young's modulus 18% low and 21% (29 cases); index 1% high and 3% (34 cases); dielectric constant κ 3% low and 37% (76 cases); Tauc gap 13% low and 23% (31 cases, and 1 with no value). Over amorphous materials of all sorts, they were 1% high and 2% for 50 bond lengths, and 1% high and 13% for 53 coordination numbers. No formation energy or thermal conductivity was compared.", "properties": {"density": {"bar": "met", "least_change_taken_as_resolved": "12%"}, "Young's modulus": {"bar": "missed, with an error in a change of 21% (23% among films), against a bar of 11% and 64% for predicting no change", "least_change_taken_as_resolved": "26%"}, "refractive index": {"bar": "missed, with an error in a change of 4.1% among films, against a bar of 3.5% and 19% for predicting no change", "least_change_taken_as_resolved": "7%"}, "dielectric constant κ": {"bar": "missed, with an error in a change of 37% (45% among films), against a bar of 15% and 90% for predicting no change", "least_change_taken_as_resolved": "45%"}, "Tauc gap": {"bar": "missed, with an error in a change of 23%, against a bar of 9% and 39% for predicting no change", "least_change_taken_as_resolved": "26%"}, "mean bond length": {"bar": "missed, with an error in a change of 2.7% among films, against a bar of 2% and 22% for predicting no change", "least_change_taken_as_resolved": "4%"}, "mean coordination number": {"bar": "missed, with an error in a change of 13% (15% among films), against a bar of 10% and 69% for predicting no change", "least_change_taken_as_resolved": "17%"}}}, "density_g_per_cm3": {"mean": 3.058, "standard_error": 0.029, "cells": 6}, "youngs_modulus_gpa": {"mean": 146.568, "standard_error": 4.755, "cells": 6}, "refractive_index": {"mean": 1.67, "standard_error": 0.006, "cells": 4}, "static_dielectric_constant": {"mean": 8.86, "standard_error": 0.411, "cells": 4}, "tauc_gap_ev": {"mean": 5.049, "standard_error": 0.038, "cells": 4}, "mean_coordination": {"mean": 4.599, "standard_error": 0.041, "cells": 6}, "mean_bond_length_angstrom": {"mean": 1.878, "standard_error": 0.004, "cells": 6}, "formation_energy_ev_per_atom": {"mean": -3.138, "standard_error": 0.004, "cells": 6}, "neighbours": {"Al": {"O": {"number": 4.404, "median_distance_angstrom": 1.79}}, "Mg": {"O": {"number": 5.012, "median_distance_angstrom": 2.041}}, "O": {"Al": {"number": 2.234, "median_distance_angstrom": 1.79}, "Mg": {"number": 1.199, "median_distance_angstrom": 2.041}}}, "spectrum": {"note": "Near and below the gap it includes the defect states that so fast a quench leaves.", "photon_energy_ev": [4.0, 4.5, 5.0, 5.5, 6.0, 6.5, 7.0, 7.5, 8.0], "epsilon_2": [0.0, 0.0, 0.007, 0.058, 0.125, 0.347, 0.525, 0.728, 0.886]}, "notes_on_the_results": {"remarks": ["HSE06's highest filled and lowest empty levels at Γ, which may be a defect's, lie 4.99, 5.21, 4.81, 5.40 eV apart in the cells. It puts the six levels on each side of the gap 1.10 eV further apart, on average, than r²SCAN does.", "Tauc's line is fitted to the cells' mean r²SCAN spectrum of independent electrons, raised by that much, where α is 30,000 to 200,000 cm⁻¹. α first reaches 10,000 cm⁻¹ at 5.55 eV and 100,000 cm⁻¹ at 7.05 eV.", "The cells' own indices are 1.671, 1.657, 1.667, 1.686, and those cells' mean density is 3.090 g/cm³."]}, "run_times": ["melt and quench on the learned potential PET-MAD-S 1.6 (with VASP's single points, to correct its pressure), 6 runs (98 to 103 atoms): 5,500 to 5,881 s each on 4 vCPUs (AMD EPYC).", "r²SCAN+rVV10 relaxation in VASP, 6 runs (98 to 103 atoms): 167 to 296 s each on 16 vCPUs (AMD EPYC, Intel Xeon).", "r²SCAN response to a field in VASP, 4 runs (103 atoms): 617 to 902 s each on 16 vCPUs (AMD EPYC).", "r²SCAN+rVV10 force constants in VASP, 4 runs (103 atoms): 554 to 725 s each on 16 vCPUs (AMD EPYC).", "r²SCAN+rVV10 elastic constants in VASP, 6 runs (98 to 103 atoms): 511 to 956 s each on 16 vCPUs (AMD EPYC).", "HSE06 levels in VASP, 4 runs (103 atoms): 88 to 254 s each on 16 vCPUs (AMD EPYC, Intel Xeon).", "r²SCAN optical spectrum in VASP, 4 runs (103 atoms): 311 to 658 s each on 16 vCPUs (AMD EPYC)."]}